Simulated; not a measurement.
{"formula": "AgC2N3", "space_group": "P3_121", "property": "dielectric response", "method": {"name": "r²SCAN perturbation theory for the field, and r²SCAN+rVV10 finite displacements for the vibrations, at 0 K", "program": "dft", "known_error": "In our tests against measurements, in r²SCAN, electronic permittivities under 5, in transition metals' compounds, were typically 10% off (4 crystals), and static ones under 20 were 4% off (85, mostly measured at room temperature)."}, "notes": ["The indices and the reflectance, at normal incidence, hold well below the gap and above the vibrations, and the polarisability is by Clausius and Mossotti's relation. A single permittivity is a mean over directions, and the single index and the reflectance follow from the mean electronic permittivity. The principal indices are listed lowest first, and the birefringence is their spread.", "Tensors have x along a and y in the plane of a and b, and a Born tensor is that of the atom at its site's listed position, with a row for each direction of the field. An element's sites are numbered in the structure's order.", "The listed frequencies are harmonic, at Γ and transverse, with each degenerate set given once. Stability away from Γ wasn't calculated.", "The static permittivity is for a cell that keeps its shape, so it leaves out any part from a piezoelectric strain.", "The remaining notes are on the crystal's structure and ground state.", "The gap in r²SCAN+rVV10 is typically 20 to 30% too narrow, by our tests."], "caution": "Some of these results are doubtful; see the notes after them.", "values": {"static_permittivity": 7.75, "electronic_permittivity": 3.84, "ionic_permittivity": 3.9, "refractive_index": 1.96, "principal_refractive_indices": [1.723, 1.723, 2.364], "birefringence": 0.641, "reflectance_below_the_gap": 0.105, "electronic_polarisability_Å3_per_formula_unit": 9.3, "static_permittivity_tensor": [[5.84, 0, 0], [0, 5.84, 0], [0, 0, 11.6]], "electronic_permittivity_tensor": [[2.97, 0, 0], [0, 2.97, 0], [0, 0, 5.59]], "born_charges_e": [{"site": "Ag", "mean": 1.15, "tensor": [[0.94, 0, 0], [0, 0.93, -0.33], [0, -0.23, 1.58]]}, {"site": "C", "mean": 1.46, "tensor": [[0.35, -0.04, -0.13], [0, 0.67, 0.56], [-0.1, 1.35, 3.35]]}, {"site": "N1", "mean": -1.69, "tensor": [[-0.7, 0, 0], [0, -0.41, 0.25], [0, 0.74, -3.95]]}, {"site": "N2", "mean": -1.19, "tensor": [[-0.66, 0.01, 0.05], [-0.01, -0.74, 0], [-0.01, -0.29, -2.17]]}], "infrared_active_frequencies_cm-1": [14, 18, 33, 41, 57, 69, 77, 97, 119, 119, 164, 235, 310, 349, 471, 471, 492, 494, 513, 638, 980, 1471, 1480, 2302, 2335, 2387], "permittivity_that_each_adds": [0.03, 0.0, 0.14, 1.06, 0.72, 0.16, 0.02, 0.49, 0.63, 0.01, 0.22, 0.06, 0.0, 0.07, 0.07, 0.0, 0.01, 0.0, 0.0, 0.03, 0.01, 0.03, 0.0, 0.14, 0.0, 0.0], "other_optical_frequencies_cm-1": [20, 84, 97, 221, 513, 636, 977, 2335], "highest_polar_longitudinal_frequency_cm-1": 2388}, "structure": {"cell": {"a": 3.415, "c": 23.801}, "sites": [["Ag", "3a", 0.3314, 0, "1/3"], ["C", "6c", 0.0746, 0.4921, 0.214], ["N", "3b", 0.2867, 0, "5/6"], ["N", "6c", 0.1433, 0.6336, 0.2598]], "relaxed_in": "r²SCAN+rVV10", "starting_structure": "a calculated one from the Materials Project"}, "ground_state": {"method": "r²SCAN+rVV10", "program": "dft", "energy_above_hull_meV_per_atom": 411, "magnetic_order": "none"}, "notes_on_the_results": {"notes": ["Of the 3.90 that the ions add to the mean permittivity, 1.06 comes from the vibration at 41 cm⁻¹ (kinetic energy 48% Ag, 34% N and 17% C), 0.72 from that at 57 cm⁻¹ (45% N, 40% Ag and 15% C) and 0.63 from that at 119 cm⁻¹ (83% N and 11% C). The lowest vibration that adds 0.1 or more is at 33 cm⁻¹ (53% N, 26% C and 22% Ag), and adds 0.14. The polar vibrations' mean frequency, weighted by what each adds and taken over inverse squares, is 59 cm⁻¹. That leaves out those under 33 cm⁻¹, which together add only 0.03.", "The lowest optical vibration's kinetic energy is 43% Ag, 37% N and 20% C, and the highest one's 64% C and 36% N.", "The lowest frequency is too near zero to tell whether the crystal would distort, since for such a vibration a real one under 20 cm⁻¹ can't be told from an imaginary one."]}, "run_times": {"this_property": ["r²SCAN+rVV10 finite-difference Γ-point phonons with their ground state (18 atoms, 49 k-points): 4.8 min on 16 vCPUs (AMD EPYC).", "r²SCAN DFPT permittivity and Born charges with their ground state (18 atoms, 49 k-points, 144-point k-mesh for the field's response in a reduced basis): 58 s on 16 vCPUs (AMD EPYC).", "Together these used 93 vCPU-minutes."]}}